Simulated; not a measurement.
{"formula": "HfNbZn6", "space_group": "P4/mmm", "property": "relaxed structure and formation energy", "method": {"name": "r²SCAN", "program": "dft", "known_error": "On alloys and other crystals with few anions or none in our tests, it missed measured formation enthalpies by 0.05 eV per atom and volumes by 1.5% on average. Its competing phases and elements may have used any of our builds. Put on one zero, their energies agreed within 0.13 meV per atom in nine of ten, but about one magnetic run in fifty ended in another state."}, "notes": ["A learned potential took the relaxation's first steps, and DFT finished it. No distortion of lower symmetry was looked for, except any that an order of spins or orbitals brings, so the crystal may be unstable against one.", "The values with spin–orbit coupling rest on a further run, with no atom moved. All the others leave it out.", "The hull is built from a list of measured and predicted phases of these elements, in the same method. Most of those were relaxed by a learned potential and then loosely by DFT, which in a few left the potential's cell as it was.", "In our tests the cohesive energies of 22 transition metals missed by 0.4 eV per atom on average, and a compound carries its elements' errors in proportion.", "The states at the Fermi level are averaged over about 0.1 eV.", "A label such as Zn1 counts that element's sites, in the structure's order.", "The formation energy is relative to hcp Hf, bcc Nb and hcp Zn.", "Our list of phases has no other structure of this formula, so none was compared."], "values": {"formation_energy_eV_per_atom": -0.207, "energy_above_hull_meV_per_atom": 15, "cohesive_energy_eV_per_atom": 2.91, "band_gap_eV": 0.0, "states_at_fermi_level_per_eV_per_atom": 0.45, "unenhanced_sommerfeld_coefficient_mJ_per_K2_per_mol_of_atoms": 1.05, "density_g_per_cm3": 8.94, "volume_Å3_per_atom": 15.4, "magnetic_order": "none", "formation_energy_with_spin_orbit_eV_per_atom": -0.207, "band_gap_with_spin_orbit_eV": 0.0, "states_at_fermi_level_with_spin_orbit_per_eV_per_atom": 0.44, "dimensions_of_bonding": 3, "is_polar": false, "nearest_neighbours_Å": {"Nb–Zn": 2.76, "Zn–Zn": 2.76, "Hf–Zn": 2.79}, "neighbours": {"Hf": "12 Zn (4 at 2.79 and 8 at 2.83 Å) [cuboctahedron]", "Nb": "12 Zn (8 at 2.76 and 4 at 2.79 Å) [cuboctahedron]", "Zn1": "4 Hf at 2.79 Å and 8 Zn at 2.83 Å [cuboctahedron]", "Zn2": "8 Zn at 2.76 Å and 4 Nb at 2.79 Å [cuboctahedron]", "Zn3": "2 Nb at 2.76 Å, 8 Zn (2 at 2.76, 4 at 2.79 and 2 at 2.83 Å) and 2 Hf at 2.83 Å [cuboctahedron]"}, "shortest_distances_of_other_pairs_Å": {"Hf–Nb": 3.95, "Hf–Hf": 3.95, "Nb–Nb": 3.95}, "lowest_mixture_of_other_formulas": [{"formula": "NbZn3", "space_group": "Pm-3m", "share_of_atoms": 0.5, "formation_energy_eV_per_atom": -0.203, "structure_is_from": "the Materials Project"}, {"formula": "Hf6Zn23", "space_group": "Fm-3m", "share_of_atoms": 0.33, "formation_energy_eV_per_atom": -0.219, "structure_is_from": "Alexandria"}, {"formula": "HfZn2", "space_group": "Fd-3m", "share_of_atoms": 0.171, "formation_energy_eV_per_atom": -0.288, "structure_is_from": "the Materials Project"}], "energy_above_that_mixture_meV_per_atom": 15}, "structure": {"cell": {"a": 3.951, "c": 7.894}, "sites": [["Hf", "1a", 0, 0, 0], ["Nb", "1b", 0, 0, 0.5], ["Zn", "1c", 0.5, 0.5, 0], ["Zn", "1d", 0.5, 0.5, 0.5], ["Zn", "4i", 0, 0.5, 0.2564]], "relaxed_in": "r²SCAN", "before_relaxation": {"source": "a calculated one from the Alexandria database", "space_group": "P4/mmm", "cell": {"a": 3.983, "c": 8.009}, "sites": [["Hf", "1a", 0, 0, 0], ["Nb", "1b", 0, 0, 0.5], ["Zn", "1c", 0.5, 0.5, 0], ["Zn", "1d", 0.5, 0.5, 0.5], ["Zn", "4i", 0, 0.5, 0.2561]]}}, "notes_on_the_results": {"notes": ["No lower state came from starting with parallel or opposed spins."]}, "run_times": {"relaxation_and_ground_state": ["The learned potential PET-MAD, first guess at the structure, which DFT may not use (8 atoms): 13 s on 4 vCPUs (AMD EPYC).", "r²SCAN single point, 11 runs: from 7 s (8 atoms, 392 k-points, light settings) to 29 s (16 atoms, 196 k-points, spin-polarised, light settings) on 4 vCPUs (AMD EPYC), summing to 2.5 min.", "r²SCAN single point (16 atoms, 150 k-points, spin-polarised, light settings): 13 s on 16 vCPUs (AMD EPYC).", "r²SCAN relaxation (8 atoms, 294 k-points, 5 steps): 14 s on 4 vCPUs (AMD EPYC).", "r²SCAN relaxation (8 atoms, 810 k-points, 4 steps): 10 s on 16 vCPUs (AMD EPYC).", "r²SCAN single point with band energies (8 atoms, 384 k-points, bands at 186 k-points): 16 s on 4 vCPUs (AMD EPYC).", "r²SCAN single point with density of states (8 atoms, 144 k-points, 1,152-point k-mesh for the density of states): 15 s on 4 vCPUs (AMD EPYC).", "r²SCAN+SOC single point with density of states (8 atoms, 144 k-points, 1,152-point k-mesh for the density of states): 16 s on 16 vCPUs (AMD EPYC).", "Together these used 24 vCPU-minutes."]}}